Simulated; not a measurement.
{"formula": "Ba3BiSc2O9", "space_group": "P-3m1", "property": "plasma frequency and Fermi velocity", "method": {"name": "r²SCAN", "program": "The DFT code and BoltzTraP2 26.3.1", "known_error": "In our tests on 28 metals, its plasma frequencies missed the measured ones by 13% in the median and were mostly too high, most of all in the magnets Fe and FeSn, at 1.7 and 2.6 times the measured."}, "notes": ["BoltzTraP2 interpolated the bands from 724 irreducible k-points. The sums over the Fermi surface are at 300 K, without spin–orbit coupling. The plasma frequency is Drude's, unscreened. All electrons are taken to have one mean free path λ, which isn't calculated. Correlations that make electrons heavier are left out.", "These are the figures of the magnetic order that is given, and can change much with that order.", "The remaining notes are on the crystal's structure and ground state.", "r²SCAN can give a metal moments that are too large, or that the real one lacks, and can choose the wrong order."], "caution": "The crystal's structure or ground state is in some doubt; see the notes after the results.", "structure": {"cell": {"a": 5.917, "c": 7.278}, "sites": [["Ba", "1a", 0, 0, 0], ["Ba", "2d", "1/3", "2/3", 0.3289], ["Bi", "1b", 0, 0, 0.5], ["Sc", "2d", "1/3", "2/3", 0.8353], ["O", "3e", 0.5, 0, 0], ["O", "6i", 0.1661, 0.8339, 0.6662]], "relaxed_in": "r²SCAN", "starting_structure": "a calculated one from the Alexandria database"}, "values": {"plasma_frequency_eV": 1.29, "rms_fermi_velocity_1e5_m_per_s": 1.71, "resistivity_times_mean_free_path_1e-16_ohm_m2": 53.6, "lowest_plasma_frequency_eV": 0.93, "highest_plasma_frequency_eV": 1.44, "resistivity_times_mean_free_path_along_best_axis_1e-16_ohm_m2": 43.8, "resistivity_times_mean_free_path_along_worst_axis_1e-16_ohm_m2": 96.3, "spin_polarisation_of_current_percent": -100}, "ground_state": {"method": "r²SCAN", "program": "dft", "energy_above_hull_meV_per_atom": 35, "magnetic_order": "ferromagnetic", "kind_of_order_is_decided_in_this_method": false}, "notes_on_the_results": {"notes": ["The plasma frequency is 1.44 eV in the ab plane and 0.93 along c, with a root mean square of 1.29.", "The resistivity times λ is 43.8 × 10⁻¹⁶ Ω m² in the ab plane and 96.3 along c, with a harmonic mean of 53.6.", "The mean plasma frequency is 0.02 eV for the majority spin and 1.29 eV for the minority spin, which add in squares. In these sums the two spins have 0.00 and 0.32 states per eV and atom. With one relaxation time, the current's spin polarisation is 100%, in favour of the minority spin.", "The remaining notes are on the crystal's structure and ground state.", "The magnetic order is undecided, since the lowest states are too close to rank with confidence.", "The ground state's Fermi level lies about 0.3 eV below a gap of about 2.7 eV, with 1 hole between them for every 15 atoms. The crystal's carriers and moments are those of holes in its anions' p bands. A functional without exact exchange spreads such holes too far, and so can a hybrid on the same symmetric structure. A real crystal would probably trap them, on single anions or in bonds between two, and not be a magnetic metal."]}, "run_times": {"this_property": ["r²SCAN single point with band energies, 7 runs (15 atoms, 486 k-points, spin-polarised): from 19 s (bands at 55 k-points) to 44 s (bands at 724 k-points) on 16 vCPUs (AMD EPYC), summing to 3.5 min.", "BoltzTraP2, band interpolation and Boltzmann transport, 4 runs (15 atoms, 16 bands): from 3 s (55 irreducible k-points) to 8 s (724 irreducible k-points) on 4 vCPUs (AMD EPYC), summing to 20 s.", "Together these used 57 vCPU-minutes."]}}